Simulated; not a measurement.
{"series": "Loss of SH from M(NMe2)3(SH) as a radical, in the gas", "what_changes": "the central atom, M", "about": "These values are gathered from the members' own records, and the series may have further members that aren't given here. A pair of members is compared in the methods that have both. The methods disagree on it if two put it in opposite orders, each by more than any stated margin, and it's otherwise too close to tell if one is within that margin. Signs are counted likewise. A percentage is null where the mean size is within the margin. Agreement between methods doesn't show that they're right.", "quantities": [{"quantity": "the reaction's enthalpy at 298 K, in kJ/mol", "methods_and_checks": [{"for": ["Ti(NMe2)3(SH)", "Zr(NMe2)3(SH)", "Hf(NMe2)3(SH)"], "about": "Single points, in Gaussian bases, on PBE0-D3(BJ) structures, with shared vibrational and spin–orbit terms. CCSD(T) is in a triple-zeta basis, with MP2's correction to quadruple zeta. A member may never have been made. The check that follows covers only the members that are marked as within it. On 30 measured transition metals' bond enthalpies (nearly all to F, Cl or methyl, and none of them to Zr or Hf), ωB97M-V is off by a mean of 18 kJ/mol (4.8%), and passes the marks that were set beforehand."}, {"for": ["Si(NMe2)3(SH)"], "about": "Single points, in Gaussian bases, on PBE0-D3(BJ) structures, with shared vibrational and spin–orbit terms. CCSD(T) is in a triple-zeta basis, with MP2's correction to quadruple zeta. A member may never have been made. The check that follows covers only the members that are marked as within it. On 36 measured main-group bond enthalpies (nearly all to H, halogens or alkyls, and none of them to Ga or In), ωB97M-V is off by a mean of 10 kJ/mol (3.1%), and passes the marks that were set beforehand."}], "members": [{"member": "Ti(NMe2)3(SH)", "note": "ωB97M-V's reaction energy is 25 kJ/mol below CCSD(T)'s 379 (both electronic), so the main value is unsure.", "ωB97M-V": 344.2, "PBE0-D3(BJ)": 352.4, "r²SCAN-D4": 368.8, "ωB97M(2)": 370.5, "CCSD(T)": 369.4}, {"member": "Zr(NMe2)3(SH)", "ωB97M-V": 405.7, "PBE0-D3(BJ)": 396.7, "r²SCAN-D4": 394.5, "ωB97M(2)": 405.7, "CCSD(T)": 400.2}, {"member": "Hf(NMe2)3(SH)", "ωB97M-V": 427.4, "PBE0-D3(BJ)": 416.1, "r²SCAN-D4": 412.9, "ωB97M(2)": 427.1, "CCSD(T)": 421.4}, {"member": "Si(NMe2)3(SH)", "ωB97M-V": 408.2, "PBE0-D3(BJ)": 390.0, "r²SCAN-D4": 378.6, "ωB97M(2)": 403.8, "CCSD(T)": 396.8}], "agreement": {"margin": 4.0, "all methods": {"on_each_member's_sign": {"agree": 4, "disagree": 0}, "on_each_pair's_order": {"agree": 5, "disagree": 0, "too_close_to_tell": 1}}, "PBE0-D3(BJ) against ωB97M-V": {"on_each_member's_sign": {"agree": 4, "disagree": 0}, "on_each_pair's_order": {"agree": 5, "disagree": 0, "too_close_to_tell": 1}, "mean_difference": -7.57, "mean_absolute_difference_as_percent_of_the_mean_size": 2.9, "mean_absolute_difference_in_changes_between_members_as_percent_of_their_mean_size": 32.3}, "r²SCAN-D4 against ωB97M-V": {"on_each_member's_sign": {"agree": 4, "disagree": 0}, "on_each_pair's_order": {"agree": 5, "disagree": 0, "too_close_to_tell": 1}, "mean_difference": -7.67, "mean_absolute_difference_as_percent_of_the_mean_size": 5.0, "mean_absolute_difference_in_changes_between_members_as_percent_of_their_mean_size": 65.8}, "ωB97M(2) against ωB97M-V": {"on_each_member's_sign": {"agree": 4, "disagree": 0}, "on_each_pair's_order": {"agree": 5, "disagree": 0, "too_close_to_tell": 1}, "mean_difference": 5.4, "mean_absolute_difference_as_percent_of_the_mean_size": 2.0, "mean_absolute_difference_in_changes_between_members_as_percent_of_their_mean_size": 36.7}, "CCSD(T) against ωB97M-V": {"on_each_member's_sign": {"agree": 4, "disagree": 0}, "on_each_pair's_order": {"agree": 5, "disagree": 0, "too_close_to_tell": 1}, "mean_difference": 0.575, "mean_absolute_difference_as_percent_of_the_mean_size": 3.0, "mean_absolute_difference_in_changes_between_members_as_percent_of_their_mean_size": 43.8}}}, {"quantity": "the length of the bond that breaks, in Å", "methods_and_checks": ["Relaxed in PBE0-D3(BJ), in the DFT code. On 33 measured gas-phase bond lengths, PBE0-D3(BJ) is off by a mean of 0.009 Å (0.5%), and passes the marks that were set beforehand."], "members": [{"member": "Ti(NMe2)3(SH)", "PBE0-D3(BJ)": 2.363}, {"member": "Zr(NMe2)3(SH)", "PBE0-D3(BJ)": 2.513}, {"member": "Hf(NMe2)3(SH)", "PBE0-D3(BJ)": 2.485}, {"member": "Si(NMe2)3(SH)", "PBE0-D3(BJ)": 2.162}]}]}